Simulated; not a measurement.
{"formula": "C32H20CrF10O4P2", "space_group": "P-1", "property": "relaxed structure and formation energy", "method": {"name": "r²SCAN+rVV10", "program": "dft", "known_error": "On molecular and organic crystals with hydrogen in our tests, none with a Hubbard U, it put 14 formation energies 0.1 eV per atom below their measured enthalpies, and made volumes 5% too small, on average. Its competing phases and elements may have used any of our builds. Put on one zero, their energies agreed within 0.13 meV per atom in nine of ten, but about one magnetic run in fifty ended in another state."}, "notes": ["The hull is built from a list of measured and predicted phases of these elements, in the same method. Most of those were relaxed by a learned potential and then loosely by DFT, which in a few left the potential's cell as it was.", "In our tests the cohesive energies of 22 transition metals missed by 0.4 eV per atom on average, and a compound carries its elements' errors in proportion.", "The formation energy leaves out zero-point energy, which matters with so much hydrogen.", "The cohesive energy is relative to free atoms, and not to free molecules.", "An organic compound can lie far above the hull and still keep, since its bonds change only over high barriers.", "The groups are judged by their atoms' distances, and leave out bonds to metals.", "A label such as H1 counts that element's sites, in the structure's order.", "Our list of phases has no other structure of this formula, so none was compared.", "In a crystal of molecules, the gap in r²SCAN+rVV10 was typically 35 to 45% narrower than by G₀W₀ in our tests."], "structure": {"cell": {"a": 7.876, "b": 9.084, "c": 11.616, "alpha": 109.64, "beta": 94.71, "gamma": 101.85}, "sites": [["Cr", "1a", 0, 0, 0], ["H", "2i", -0.0213, 0.5057, 0.1387], ["H", "2i", 0.1329, 0.9486, 0.2533], ["H", "2i", 0.1678, 0.7223, 0.0948], ["H", "2i", 0.2478, 0.4654, 0.4233], ["H", "2i", 0.2841, 0.9352, 0.4404], ["H", "2i", 0.3975, 0.4504, 0.6113], ["H", "2i", 0.4164, 0.187, 0.6224], ["H", "2i", 0.3826, 0.4544, 0.844], ["H", "2i", 0.4294, 0.3247, 0.1992], ["H", "2i", 0.4876, 0.7466, 0.1041], ["C", "2i", 0.0962, 0.1431, 0.9243], ["C", "2i", 0.1307, 0.7033, 0.7454], ["C", "2i", 0.1184, 0.5134, 0.1448], ["C", "2i", 0.1778, 0.2074, 0.3246], ["C", "2i", 0.1898, 0.0592, 0.3311], ["C", "2i", 0.1912, 0.4009, 0.1751], ["C", "2i", 0.229, 0.985, 0.0433], ["C", "2i", 0.226, 0.6371, 0.1199], ["C", "2i", 0.2406, 0.8008, 0.6786], ["C", "2i", 0.2542, 0.3488, 0.4267], ["C", "2i", 0.2756, 0.0515, 0.4375], ["C", "2i", 0.3388, 0.3404, 0.533], ["C", "2i", 0.3497, 0.1921, 0.5389], ["C", "2i", 0.3717, 0.4132, 0.1782], ["C", "2i", 0.4053, 0.6502, 0.1244], ["C", "2i", 0.4779, 0.5373, 0.1535], ["P", "2i", 0.0606, 0.2172, 0.1861], ["O", "2i", 0.1582, 0.2334, 0.8805], ["O", "2i", 0.3706, 0.9832, 0.0753], ["F", "2i", 0.0748, 0.5501, 0.6614], ["F", "2i", 0.1514, 0.779, 0.5691], ["F", "2i", 0.2453, 0.6996, 0.8386], ["F", "2i", 0.2864, 0.9582, 0.7465], ["F", "2i", 0.3876, 0.7505, 0.6584]], "relaxed_in": "r²SCAN+rVV10", "before_relaxation": {"source": "a measured one from the Crystallography Open Database", "space_group": "P-1", "cell": {"a": 8.172, "b": 9.307, "c": 11.845, "alpha": 110.01, "beta": 93.3, "gamma": 102.21}, "sites": [["Cr", "1a", 0, 0, 0], ["H", "2i", 0.0091, 0.4989, 0.1483], ["H", "2i", 0.1331, 0.9605, 0.2563], ["H", "2i", 0.1898, 0.6923, 0.0933], ["H", "2i", 0.252, 0.4377, 0.416], ["H", "2i", 0.2605, 0.947, 0.436], ["H", "2i", 0.3734, 0.4172, 0.5924], ["H", "2i", 0.3988, 0.1743, 0.5926], ["H", "2i", 0.4088, 0.4603, 0.829], ["H", "2i", 0.4132, 0.3224, 0.1872], ["H", "2i", 0.4853, 0.7335, 0.1365], ["C", "2i", 0.0968, 0.1424, 0.9258], ["C", "2i", 0.1193, 0.708, 0.7429], ["C", "2i", 0.128, 0.5052, 0.1497], ["C", "2i", 0.1737, 0.2, 0.3201], ["C", "2i", 0.1805, 0.0555, 0.3248], ["C", "2i", 0.1935, 0.3929, 0.1764], ["C", "2i", 0.2191, 0.9743, 0.0346], ["C", "2i", 0.2341, 0.6282, 0.1296], ["C", "2i", 0.237, 0.8064, 0.6867], ["C", "2i", 0.2497, 0.3361, 0.4201], ["C", "2i", 0.2628, 0.0459, 0.4268], ["C", "2i", 0.3281, 0.3242, 0.5219], ["C", "2i", 0.333, 0.1791, 0.525], ["C", "2i", 0.3663, 0.4055, 0.1797], ["C", "2i", 0.4049, 0.6406, 0.1344], ["C", "2i", 0.4714, 0.5284, 0.1588], ["P", "2i", 0.0631, 0.212, 0.1856], ["O", "2i", 0.1564, 0.23, 0.8828], ["O", "2i", 0.3516, 0.9632, 0.059], ["F", "2i", 0.0624, 0.5628, 0.6542], ["F", "2i", 0.1595, 0.8092, 0.5885], ["F", "2i", 0.2208, 0.6892, 0.829], ["F", "2i", 0.297, 0.9509, 0.7627], ["F", "2i", 0.3654, 0.7461, 0.6537]]}}, "values": {"formation_energy_eV_per_atom": -0.43, "energy_above_hull_meV_per_atom": 366, "cohesive_energy_eV_per_atom": 5.13, "band_gap_eV": 3.15, "gap_is_direct": false, "least_direct_gap_eV": 3.17, "density_g_per_cm3": 1.7, "volume_Å3_per_atom": 10.95, "magnetic_order": "none", "covalent_groups_of_non_metals_per_formula_unit": {"C14H10F5P": 2, "CO": 4}, "dimensions_of_bonding": 0, "is_polar": false, "nearest_neighbours_Å": {"H–C": 1.08, "C–O": 1.15, "C–F": 1.33, "C–C": 1.39, "C–P": 1.82, "Cr–C": 1.87}, "neighbours": {"Cr": "4 C (2 at 1.87 and 2 at 1.88 Å) and 2 P at 2.32 Å [CrC₄P₂ octahedron, angles 85 to 95°]", "H1, H2, H3, H4, H5, H6, H7, H8, H9 and H10": "1 C at 1.08 Å", "C1 and C7": "1 O at 1.15 Å and 1 Cr at 1.87 to 1.88 Å (O–C–Cr 176 to 178°)", "C2": "2 F at 1.36 and 1.37 Å (107° apart), 1 C at 1.55 Å and 1 P at 1.92 Å", "C3, C5, C8, C10, C11, C12, C13, C14, C15 and C16": "1 H at 1.08 Å and 2 C at 1.39 to 1.40 Å (C–C–C 119 to 121°)", "C4 and C6": "2 C at 1.40 Å (119° apart) and 1 P at 1.82 to 1.83 Å", "C9": "3 F (2 at 1.33 and 1 at 1.34 Å) and 1 C at 1.55 Å", "P": "3 C (1 at 1.82, 1 at 1.83 and 1 at 1.92 Å) and 1 Cr at 2.32 Å", "O1 and O2": "1 C at 1.15 Å", "F1, F2, F3, F4 and F5": "1 C at 1.33 to 1.37 Å"}, "lowest_mixture_of_other_formulas": [{"formula": "C", "share_of_atoms": 0.409}, {"formula": "CH4", "space_group": "I-43m", "share_of_atoms": 0.272, "formation_energy_eV_per_atom": -0.258, "structure_is_from": "the Materials Project"}, {"formula": "(H3O)PF6", "space_group": "P-1", "share_of_atoms": 0.197, "formation_energy_eV_per_atom": -2.203, "structure_is_by_analogy": true}, {"formula": "CrF3", "space_group": "R-3c", "share_of_atoms": 0.05, "formation_energy_eV_per_atom": -3.133, "structure_is_from": "the Materials Project"}, {"formula": "H3PO4", "space_group": "P2_1/c", "share_of_atoms": 0.039, "formation_energy_eV_per_atom": -1.641, "structure_is_from": "the Materials Project"}, {"formula": "CrH2P3O10", "space_group": "P2_1/c", "share_of_atoms": 0.033, "formation_energy_eV_per_atom": -2.163, "structure_is_from": "the Materials Project"}], "energy_above_that_mixture_meV_per_atom": 366}, "measured": ["Measured at an unlisted temperature: a = 8.172 Å, b = 9.307 Å, c = 11.845 Å, α = 110.01°, β = 93.30° and γ = 102.21° (Peters et al., Acta Crystallographica E, 2002; COD 2200936). The relaxed volume is 7.7% smaller. In the measured cell, the relaxed fractional coordinates put every atom but H within 0.29 Å of its measured place, and every H within 0.45 Å. A measured place of H is often rough, above all where it was found with X-rays, which hardly see H and put it too near the atom that it is bonded to. One C atom's 3 nearest F in the measured crystal lie at a mean of 1.31 Å, and in the relaxed one the same atoms lie at a mean of 1.34 Å. Either the calculation or the measurement may be at fault, since published coordinates are often much less sure than the cell."], "notes_on_the_results": {"notes": ["DFT reaches this structure both by itself and after a learned potential has taken the relaxation's first steps. No distortion of lower symmetry was looked for, except any that an order of spins or orbitals brings, so the crystal may be unstable against one.", "Its volume ends 8% smaller than in the measured structure from which it began. The calculation leaves out thermal and zero-point expansion.", "The strongest bonds, judged by their lengths, form separate CrH₂₀C₃₂P₂O₄F₁₀ groups, and the shortest contact between those is H–H at 2.34 Å. Between atoms other than H it is O–O at 2.83 Å.", "The formation energy is relative to antiferromagnetic bcc Cr, H₂ molecules, graphite, black P (measured enthalpies usually start from red P or else from white P, which lies higher), O₂ molecules and F₂ molecules.", "No moments survive from a start with parallel spins.", "The band gap is indirect, from the zone-boundary point k = (0.5, −0.5, 0) to the zone-boundary point k = (0.5, 0, −0.5). The least direct gap lies at a point near k = (−0.18, 0.32, 0.07). Here k is in the reciprocal axes of the conventional cell."]}, "run_times": {"relaxation_and_ground_state": ["The learned potential PET-OMat, first guess at the structure, which DFT may not use (69 atoms): 36 s on 4 vCPUs (AMD EPYC).", "r²SCAN+rVV10 single point, 2 runs (69 atoms, 12 k-points, spin-polarised): 33 to 39 s each on 16 vCPUs (Intel Xeon).", "r²SCAN+rVV10 relaxation, 4 runs (69 atoms): from 35 s (18 k-points, 2 steps) to 80 s (12 k-points, 13 steps) on 16 vCPUs (Intel Xeon), summing to 3.5 min.", "r²SCAN+rVV10 single point with band energies, 2 runs (69 atoms, 18 k-points): 52 s (bands at 53 k-points) and 64 s (bands at 96 k-points) on 16 vCPUs (Intel Xeon).", "Together these used 1.8 vCPU-hours."]}}